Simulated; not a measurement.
{"formula": "YbCrO3", "space_group": "Pnma", "property": "surface energy and band edges", "of": {"face": "(0 0 1)", "termination": "2 O, with O at 0.44 Å beneath it as cut"}, "method": {"name": "r²SCAN on a slab", "program": "dft", "known_error": "Magnets with a gap are untested, and on ten faces of other crystals ionisation energies were on average 0.8 eV too low in r²SCAN and 0.4 eV off in HSE06, and up to 1.7 and 1.1 too low."}, "notes": ["The slab was started in the crystal's magnetic order, and no other was tried at the face.", "Its f electrons can settle in other orbitals than the crystal's, which isn't checked directly. In our tests that moved a metal's surface energy by about 0.1 J/m², and made an oxide's far too high.", "The band edges given are the crystal's own.", "The surface stress is rough: in our test on one face of a metal, it went from 0.8 to 1.9 N/m with the mesh and the thickness.", "The moments are sizes, for each element's outermost atoms, however deep those lie. Each is within a sphere whose radius is about 0.4 of its atom's shortest bond, so a change in that bond at the face changes the value by that alone.", "The cut breaks 14.6 Yb–O (2.22 to 2.42 Å) and 9.8 Cr–O (1.97 Å) bonds per nm², for the two new faces together.", "The slab's atoms weren't shaken in DFT, so any distortion that orders the orbitals at the face may have been missed. In our tests with a U on six faces whose ions have a choice of orbitals, shaking lowered two surface energies, by 12 and 23%.", "The slab is bare and stoichiometric. A learned potential (PET-OMat) chose its cut and starting positions, from which r²SCAN relaxed it, with its middle held. A reconstruction may have been missed.", "The values leave out spin–orbit coupling.", "The remaining notes are on the crystal's structure and ground state.", "r²SCAN binds trivalent Yb too weakly, by about 0.6 eV for each Yb atom beyond its usual error, and divalent YbCl₂ by 0.4, in our tests against measurement. It also puts Yb's filled 4f levels too high, which narrows the gap of a compound of divalent Yb or closes it.", "Beside the open 4f shell of trivalent Ce, Eu or Yb, the gap in r²SCAN usually opens at the 4f levels, and was 4 to 8 times too narrow in our tests on five oxides.", "r²SCAN can choose the wrong magnetic order, or give one to a crystal that really has none."], "caution": "Some of these results are doubtful; see the notes after them.", "values": {"surface_energy_J_per_m2": 1.78, "ionisation_energy_eV": 4.82, "electron_affinity_eV": 4.58, "work_function_eV": 4.64, "gap_at_face_eV": 0.0, "tensile_surface_stress_averaged_over_directions_N_per_m": 1.6, "outer_atoms_move_out_from_slab_middle_A": {"O": -0.18}, "moment_within_spheres_of_topmost_atoms_μB": {"Yb": 0.76, "Cr": 2.01}, "their_moment_within_spheres_in_the_crystal_μB": {"Yb": 0.83, "Cr": 2.24}}, "structure": {"cell": {"a": 5.481, "b": 7.475, "c": 5.198}, "sites": [["Yb", "4c", 0.0708, 0.25, 0.4785], ["Cr", "4a", 0, 0, 0], ["O", "4c", 0.4643, 0.25, 0.6104], ["O", "8d", 0.199, 0.5568, 0.6945]], "relaxed_in": "r²SCAN", "starting_structure": "a calculated one from the Materials Project", "slab": {"atoms": 60, "thickness_A": 15.6, "surface_cell": {"a": 5.48, "b": 7.47, "gamma": 90.0}}}, "ground_state": {"method": "r²SCAN", "program": "dft", "energy_above_hull_meV_per_atom": 0, "magnetic_order": "antiferromagnetic"}, "notes_on_the_results": {"notes": ["The slab has next to no gap. That may be because its faces have states of their own, but also because its d or f electrons have filled other orbitals than in the crystal, so all its values are doubtful.", "A calculation of the band edges in HSE06 failed.", "In r²SCAN+U (U = 1 eV on Cr) the crystal has a gap of 0.34 eV. Here it's relaxed and cut without the U, which our slabs keep only for closed shells, or for magnets with a clear gap. The slab's d or f electrons may still have settled in other orbitals than the crystal's, which isn't checked directly.", "The remaining notes are on the crystal's structure and ground state.", "Learned potentials relaxed some other structures of this formula and put them higher, and DFT didn't calculate them, so one may still be lower.", "In its magnetic order, a distortion shifts atoms by up to 0.06 Å, which is averaged out in the structure that is given."]}, "run_times": {"this_property": ["The learned potential PET-OMat, first guess at the structure, which DFT may not use (20 atoms): 9 s on 4 vCPUs (AMD EPYC).", "The learned potential PET-OMat, screening and relaxations of candidate slabs, 5 runs: from 93 s (at most 96 atoms, 1 face) to 5.1 min (at most 178 atoms, 3 faces) on 16 vCPUs (AMD EPYC), summing to 15 min.", "r²SCAN relaxation in a fixed cell, 9 runs (spin-polarised, cell with vacuum): from 55 s (40 atoms, 15 k-points, 6 steps) to 15 min (60 atoms, 49 k-points, 6 steps) on 16 vCPUs, summing to 47 min.", "r²SCAN single point, 15 runs (spin-polarised): from 30 s (40 atoms, 12 k-points, cell with vacuum) to 25 min (60 atoms, 110 k-points, cell with vacuum) on 16 vCPUs, summing to 2.1 h.", "r²SCAN single point with band energies, 3 runs (spin-polarised): from 63 s (20 atoms, 96 k-points, bands at 1 k-point) to 14 min (60 atoms, 88 k-points, bands at 29 k-points, cell with vacuum) on 16 vCPUs (Intel Xeon), summing to 26 min.", "r²SCAN single point with band energies (20 atoms, 32 k-points, bands at 1 k-point, spin-polarised): 43 s on 4 vCPUs (Intel Xeon).", "HSE06 single point with band energies (20 atoms, 32 k-points, bands at 4 k-points, spin-polarised): 24 min on 16 vCPUs (AMD EPYC).", "HSE06 single point, with its SCF unconverged, 6 runs (40 atoms, spin-polarised, cell with vacuum): from 11 min (12 k-points) to 38 min (16 k-points) on 16 vCPUs, summing to 2.4 h.", "Together these used 103 vCPU-hours.", "These runs were for 3 cuts of its faces together."]}}